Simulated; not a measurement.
{"formula": "NaLiPbBr4", "space_group": "Imma", "property": "effective masses", "method": {"name": "r²SCAN+rVV10 without spin–orbit coupling or phonons, as the bare bands' conductivity masses, averaged over each edge's carriers at 300 K", "program": "The DFT code and BoltzTraP2 26.3.1", "known_error": "Without spin–orbit coupling, masses in compounds of Tl, Pb, Bi, Po or At can be far off, and in our tests on two lead chalcogenides were about four times the measured ones or more."}, "notes": ["A carrier's mass is the harmonic mean over directions.", "The distance to the next band is the least at one k-point, among the states within 0.1 eV of the edge.", "Spin–orbit coupling on its heavy atoms can change the masses markedly.", "Coordinates of k are in the reciprocal axes of the conventional cell.", "The remaining notes are on the crystal's structure and ground state.", "Without spin–orbit coupling, the gap in r²SCAN+rVV10 of a halide of Tl or Pb is typically about 10% too narrow.", "With spin–orbit coupling a gap in r²SCAN+rVV10 is usually too narrow, so it needn't be nearer the real one than the gap without."], "values": {"electron_mass_mₑ": 0.62, "electron_masses_by_direction_mₑ": {"along b": 0.44, "along a": 0.61, "along c": 1.1}, "electron_density_of_states_mass_mₑ": 1.3, "effective_density_of_conduction_states_at_300_K_per_cm3": 3.9e+19, "conduction_bottom_at": "zone-boundary point k = (0.5, 0, 0.5)", "distance_to_the_next_conduction_band_eV": 0.05, "hole_mass_mₑ": 1.2, "hole_masses_by_direction_mₑ": {"along c": 0.59, "along a": 2.2, "along b": 2.5}, "hole_density_of_states_mass_mₑ": 1.4, "effective_density_of_valence_states_at_300_K_per_cm3": 4.3e+19, "valence_top_at": "zone-boundary point k = (0, 0, 1)", "distance_to_the_next_valence_band_eV": 0.12}, "structure": {"cell": {"a": 8.27, "b": 8.545, "c": 11.876}, "sites": [["Na", "4c", 0.25, 0.25, 0.25], ["Li", "4e", 0, 0.25, 0.6416], ["Pb", "4a", 0, 0, 0], ["Br", "8h", 0, 0.007, 0.2526], ["Br", "8i", 0.2398, 0.25, 0.4991]], "relaxed_in": "r²SCAN+rVV10", "starting_structure": "a calculated one from the Alexandria database"}, "ground_state": {"method": "r²SCAN+rVV10", "program": "dft", "energy_above_hull_meV_per_atom": 33, "magnetic_order": "none"}, "run_times": {"this_property": ["r²SCAN+rVV10 single point with band energies, 6 runs (14 atoms, 3×3×3 k-mesh): from 6 s (bands at 27 k-points) to 28 s (bands at 320 k-points) on 16 vCPUs, summing to 95 s.", "BoltzTraP2, band interpolation and Boltzmann transport (14 atoms, 4 bands, 572 irreducible k-points): 8 s on 4 vCPUs (AMD EPYC).", "Together these used 26 vCPU-minutes."]}}